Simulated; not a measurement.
{"formula": "Ca3Cu3(AsO4)4", "space_group": "C2", "property": "orbital make-up of the electronic states", "method": {"name": "r²SCAN+U (U = 3 eV on Cu), with Löwdin's projections of the states", "program": "our DFT code", "known_error": "In our tests on eleven compounds of Cr to Ni, VASP's U, which acts on other orbitals than our DFT code's, gave the d states 1 to 9 points more of the valence edge, in one made the lowest empty state another band's, and moved the d states' centre up by up to 0.4 eV and the anion's p down by up to 0.6 in the five where those were compared, while another choice of orbitals often changes a share by 10 to 60% of itself."}, "notes": ["Our DFT code projects the states on free atoms' orbitals, made orthogonal by Löwdin's method, and our own script averages over energy, so counts and shares are approximate.", "A shell's centre is the mean energy of the middle 80% of its filled states, over all its element's atoms, and its marks are the means around their 10% and 90% points. Its count includes its share of the bonds, so a formally empty shell has one too.", "What a shell has below the lowest energy that is counted, as in the 2s bands of N, O and F, is left out, so its count can be short.", "Energies are from the valence-band top, and states are counted down to −12 eV, or −17 for As 4s. A shell may have gaps between its marks, so its centre is a mean and needn't be a level. Weight in a distant band can pull a mark far out, and the centre too.", "The U lowers the filled states of the shell that it acts on and raises the empty ones, so these figures depend on its size.", "The shares of the highest filled and the lowest empty state are means over any states that are degenerate with them. Those within 0.3 eV can differ, since a flatter band nearby can outweigh that state.", "The rest of the states lies in shells that aren't named, such as most elements' outer s, or in no orbital, as between the atoms. Most metals' empty p shells aren't projected on, so their neighbours' counts and shares take in part of that weight.", "The empty d shell of Ca is projected on for the shares, and not for the counts.", "The d shell of Ca is wide enough to take in part of the neighbours' states, so its weight in the filled states can be too high.", "The remaining notes are on the crystal's structure and ground state.", "In our tests on ten oxides and oxychlorides of divalent Cu, the gap in r²SCAN with a U missed measured ones by 0.4 eV on average, and was from 1.0 too narrow to 0.4 too wide.", "r²SCAN+U can choose the wrong magnetic order, or give one to a crystal that really has none."], "caution": "The crystal's structure or ground state is in some doubt; see the notes after the results.", "structure": {"cell": {"a": 16.915, "b": 5.089, "c": 9.187, "beta": 117.06}, "sites": [["Ca", "2a", 0, 0, 0], ["Ca", "4c", 0.2298, 0.4942, 0.7057], ["Cu", "2b", 0, 0.5003, 0.5], ["Cu", "4c", 0.1196, 0.018, 0.7948], ["As", "4c", 0.0957, 0.0177, 0.4334], ["As", "4c", 0.158, 0.5068, 0.0359], ["O", "4c", 0.0035, 0.0469, 0.2526], ["O", "4c", 0.0897, 0.228, 0.5756], ["O", "4c", 0.0966, 0.6616, 0.1067], ["O", "4c", 0.0982, 0.7184, 0.5157], ["O", "4c", 0.1433, 0.6146, 0.8505], ["O", "4c", 0.1453, 0.1739, 0.0318], ["O", "4c", 0.1865, 0.0983, 0.4202], ["O", "4c", 0.2358, 0.069, 0.8171]], "relaxed_in": "r²SCAN+U (U = 3 eV on Cu)", "starting_structure": "a calculated one from the Open Quantum Materials Database"}, "values": {"filled_shells": {"Cu 3d": {"electrons_per_atom": 9.2, "centre_eV": -3.23, "lower_mark_eV": -5.4, "upper_mark_eV": -1.2}, "As 4s": {"electrons_per_atom": 0.5, "centre_eV": -8.42, "lower_mark_eV": -8.9, "upper_mark_eV": -6.5}, "As 4p": {"electrons_per_atom": 1.2, "centre_eV": -4.6, "lower_mark_eV": -6.0, "upper_mark_eV": -2.2}, "O 2p": {"electrons_per_atom": 5.1, "centre_eV": -2.46, "lower_mark_eV": -5.9, "upper_mark_eV": -0.6}}, "shares_within_0.3_eV_of_the_valence_band_top_percent": {"O 2p": 84, "Cu 3d": 12, "Ca 3d": 1, "the rest": 2}, "shares_within_0.3_eV_of_the_conduction_band_bottom_percent": {"Cu 3d": 68, "O 2p": 24, "As 4p": 1, "Ca 3d": 1, "the rest": 6}, "shares_of_the_highest_filled_state_percent": {"O 2p": 90, "Cu 3d": 7, "the rest": 2}, "shares_of_the_lowest_empty_state_percent": {"Cu 3d": 67, "O 2p": 24, "As 4p": 2, "As 4s": 1, "Ca 3d": 1, "the rest": 6}, "other_spins_edge_below_the_valence_band_top_eV": 0.08, "other_spins_edge_above_the_conduction_band_bottom_eV": 0.0, "top_and_bottom_have_opposite_spins": false}, "ground_state": {"method": "r²SCAN+U", "program": "our DFT code", "energy_above_hull_meV_per_atom": 21, "magnetic_order": "ferrimagnetic", "kind_of_order_is_decided_in_this_method": false}, "notes_on_the_results": {"notes": ["The remaining notes are on the crystal's structure and ground state.", "The crystal lies 21 meV per atom above another structure of this formula, a measured one (COD 2002708) in space group P2_1/c.", "The magnetic order is undecided, since the lowest states are too close to rank with confidence.", "The gap depends on the order: in r²SCAN+U and on the same k-points, another state, with opposed spins and no net moment, has a gap that is 0.06 eV wider.", "The electrons with a U may settle in several states, and this is the lowest that a search found in this cell."]}, "run_times": {"this_property": ["Our DFT code, r²SCAN+U single point with density of states, 2 runs (26 atoms, 75 k-points, 1,008-point k-mesh for the density of states, spin-polarised): 4.2 to 9.7 min each on 16 vCPUs.", "Of these, the runs added for the analysis of the shells (methods run: r²SCAN+U) used 2.6 vCPU-hours.", "Of these, the runs added for the analysis of the band edges (methods run: r²SCAN+U) used 68 vCPU-minutes.", "A calculation may also rest on runs that weren't added for it."]}}